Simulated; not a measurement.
{"formula": "Y2Cu3Zn2", "space_group": "C2/m", "property": "orbital make-up of the electronic states", "method": {"name": "r²SCAN, with Löwdin's projections of the states", "program": "our DFT code", "known_error": "In our tests on 61 crystals, our DFT code and VASP agreed within 0.05 eV on a centre and 1 point on a share nine times in ten, but another choice of orbitals often changes a share by 10 to 60% of itself, and typically moves a centre by 0.1 eV, or by 0.3 for an early metal's d and 0.7 for a metal's p."}, "notes": ["Our DFT code projects the states on free atoms' orbitals, made orthogonal by Löwdin's method, and our own script averages over energy, so counts and shares are approximate.", "A shell's centre is the mean energy of the middle 80% of its filled states, over all its element's atoms, and its marks are the means around their 10% and 90% points. Its count includes its share of the bonds, so a formally empty shell has one too.", "In our tests against measurement (in arXiv:1505.05245 and arXiv:2007.11150), r²SCAN put the d states of Zn and Cd 1.6 to 3.2 eV too high.", "Energies are from the Fermi level, and states are counted down to −12 eV, or −17 for Y 4d and Zn 3d. A shell may have gaps between its marks, so its centre is a mean and needn't be a level. Weight in a distant band can pull a mark far out, and the centre too.", "Densities of states are of both spins, and are converged to about 5%, except beside narrow peaks and in dips. Those at the Fermi level are averaged over about 0.1 eV, so beside a steep edge they take in its tail.", "The rest of the states lies in shells that aren't named, such as most elements' outer s, or in no orbital, as between the atoms. Most metals' empty p shells aren't projected on, so their neighbours' counts and shares take in part of that weight.", "The d shell of Y is wide enough to take in part of the neighbours' states, so its weight in the filled states and at the Fermi level can be too high."], "values": {"filled_shells": {"Y 4d": {"electrons_per_atom": 2.5, "centre_eV": -1.98, "lower_mark_eV": -5.3, "upper_mark_eV": -0.2}, "Cu 3d": {"electrons_per_atom": 9.7, "centre_eV": -3.07, "lower_mark_eV": -3.8, "upper_mark_eV": -2.3}, "Zn 3d": {"electrons_per_atom": 9.9, "centre_eV": -7.37, "lower_mark_eV": -7.5, "upper_mark_eV": -7.2}}, "states_at_the_fermi_level_per_eV_per_atom": 0.74, "mean_states_per_eV_per_atom_in_ranges_from_the_fermi_level": {"−1.5 to 0 eV": 0.51, "−0.3 to 0 eV": 0.77, "0 to 0.3 eV": 0.56, "0 to 1.5 eV": 0.53}, "shares_at_the_fermi_level_percent": {"Y 4d": 56, "Cu 3d": 7, "the rest": 36}, "states_at_the_fermi_level_per_eV_per_atom_of_its_element": {"Y 4d": 1.45, "Cu 3d": 0.12, "Zn 3d": 0.011}}, "structure": {"cell": {"a": 9.973, "b": 4.094, "c": 6.468, "beta": 111.34}, "sites": [["Y", "4i", 0.3603, 0, 0.2376], ["Cu", "2a", 0, 0, 0], ["Cu", "4i", 0.1046, 0, 0.4207], ["Zn", "4i", 0.3491, 0, 0.7626]], "relaxed_in": "r²SCAN", "starting_structure": "a calculated one from the Alexandria database"}, "ground_state": {"method": "r²SCAN", "program": "our DFT code", "energy_above_hull_meV_per_atom": 60, "magnetic_order": "none"}, "notes_on_the_results": {"notes": ["Within 1.5 eV of the Fermi level the density of states, per eV and atom and averaged over about 0.1 eV, is highest (0.80) at −0.10 eV. Within 1.5 eV of the Fermi level it is lowest (0.35) at −1.40 eV."]}, "run_times": {"this_property": ["Our DFT code, r²SCAN single point with density of states (7 atoms, 600 k-points, 3,564-point k-mesh for the density of states): 39 s on 16 vCPUs (AMD EPYC)."]}}